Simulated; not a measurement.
{"formula": "Ga4BiSb2Te", "space_group": "I-42m", "property": "optical response and colour of a metal", "method": {"name": "r²SCAN+rVV10", "program": "dft", "known_error": "In our tests on 21 metals, its reflectance near 633 nm missed the measured one by 4 percentage points in the median, but by 19 to 28 in copper, TiN and AuAl₂, and in an earlier test by 38 in VN."}, "notes": ["The spectrum is that of independent particles, without local fields or spin–orbit coupling. The free electrons' damping isn't calculated, but taken as 0.1 eV. The transitions between bands are smeared by 0.1 eV, and their lifetimes, which would smooth peaks and dips, are left out.", "A reflectance is a flat surface's at normal incidence, and the colour is that of its mirror reflection in daylight. They and ε are means over polarisations. The film is free-standing and has that mean ε, and the sunlight is AM1.5G. The sphere is far smaller than the wavelength, and a value for a range is a mean over photon energy.", "The lowest plasmon is taken as the first energy at which ε₁ rises through zero with an ε₂ under 2, or under 5 if that zero is sharp. The strongest peak of energy loss can lie far higher."], "structure": {"cell": {"a": 6.255, "c": 12.529}, "sites": [["Ga", "8i", 0.2493, 0.2493, 0.1299], ["Bi", "2a", 0, 0, 0], ["Sb", "4d", 0, 0.5, 0.25], ["Te", "2b", 0, 0, 0.5]], "relaxed_in": "r²SCAN+rVV10", "starting_structure": "a calculated one from the Alexandria database"}, "values": {"unscreened_plasma_energy_of_free_electrons_eV": 3.49, "least_unscreened_plasma_energy_over_polarisations_eV": 3.09, "polarisation_of_plasmon_and_onset": "across c", "lowest_plasmon_eV": 1.17, "interband_onset_eV": null, "width_of_clear_window_above_plasmon_eV": 0.0, "reflectance_percent": {"450 nm": 43, "550 nm": 38, "633 nm": 34, "650 nm": 34}, "permittivity_at_633_nm": {"ε1": 13, "ε2": 5.7}, "interband_ε2": {"0.5 eV": 28, "0.75 eV": 5.7, "1 eV": 1.9, "1.25 eV": 0.74, "1.5 eV": 0.82, "2 eV": 5.9, "3 eV": 13, "5 eV": 10}, "colour_CIELAB": {"L*": 68, "a*": -3, "b*": -5, "C*": 6}, "sunlight_absorbed_by_an_opaque_piece_percent": 59, "daylight_through_a_10_nm_film_percent": 38, "width_of_hyperbolic_range_eV": 0.0, "absorption_of_a_small_sphere_in_water_um2_per_um3": {"400 to 700 nm": 7.5, "700 to 1350 nm": 10}, "mean_interband_ε2_from_800_to_2500_nm": 4.6}, "ground_state": {"method": "r²SCAN+rVV10", "program": "dft", "energy_above_hull_meV_per_atom": 121, "magnetic_order": "none"}, "notes_on_the_results": {"notes": ["The free electrons' plasma energy is 3.49 eV (3.7 across c and 3.1 along c). The plasmon is given for light polarised across c, where the crystal conducts best. With the transitions between bands, the lowest plasmon lies at 1.17 eV, where that polarisation's ε₁ rises through zero and ε₂, with the free electrons' part, is 1.9. By axis, the lowest plasmons are: 1.17 eV across c and 1.20 eV along c.", "Up to 8 eV, the mean ε₂ of the transitions between bands has a local peak of 22 at 3.6 eV. For light polarised across c, the ε₂ of the transitions between bands is already over 1 at 0.3 eV, the lowest energy that is looked at, so no onset is given. But it falls under 1 higher up. Counting only energies below 5 eV, it stays there longest from 1.19 eV, and that stretch ends at 1.53 eV. It is over 1 at the plasmon, so no clear window, in which it would stay under 1, opens there.", "Between 0.5 and 5 eV, a small sphere of it in water absorbs with its most prominent peak at 1.08 eV, where its cross-section for each volume is 44 μm² per μm³ and ε is −3.9 + 2.1i for the polarisation that absorbs most. By 5 eV that cross-section has risen further, to 53. The sphere's plasmon needs ε₁ near −3.5 and a small ε₂."]}, "run_times": {"this_property": ["r²SCAN+rVV10 single point with independent-particle optics (8 atoms, 245 k-points, 125 bands, k·p interpolation between the k-points): 1.9 min on 4 vCPUs (Intel Xeon)."]}}